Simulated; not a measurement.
{"step": "Si2H6* + Cl* → SiH3SiH2* + HCl*", "covered_by": "Cl*, 14 in the cell, or 9.1 a nm²", "face": "NbSi₂(10-12)", "about": "Part of a network of reactions for the thermal atomic layer deposition of NbSi2 on itself. The slab was cut from the crystal at rev-vdW-DF2's lattice (a = 4.810, c = 6.607 Å), and is 7.6 Å thick, with its lowest 52% of atoms held and Si outermost. In rev-vdW-DF2 it had the lowest surface energy, by only 1 to 3%, of 24 endings of 6 low-index faces that aren't polar, each in its smallest cell, at chemical potentials midway between those of the film's equilibria with its two neighbouring solids. In rev-vdW-DF2's tests of this slab with Cl, CO and an adatom, a finer k-mesh than the energies' moved an energy of adsorption by up to 0.006 eV (0.5%), a wider cell (where the site was the same) by 0.01 eV (1.0%), and more held layers by 0.03 eV (2.5%), where the percentages are of those energies' mean size.", "method": "Plane-wave PAW DFT in our DFT code. rev-vdW-DF2 made the structures and vibrations, from starts that learned potentials proposed, and r²SCAN+rVV10, optB88-vdW and RPBE are single points on those structures. optB88-vdW is close kin to rev-vdW-DF2, so their agreement shows little. RPBE has no dispersion, so it binds large fragments too weakly, to the slab and to each other. A star marks what is adsorbed. Energies are electronic, with no zero-point energy unless they say so. PET-MAD ran with D3 dispersion. The slab is Nb27Si60, with its lowest 45 atoms held, in a cell of 1.53 nm² by 27.5 Å, with a dipole correction. Its k-mesh is 2×2 shifted for structures and 3×3 shifted for energies, which are extrapolated from a Gaussian smearing of 0.2 eV. Each energy had a search for lower electronic states. rev-vdW-DF2's also tested for a magnet, and the other methods have spin only where it found one. In a bond or a structure the slab's atoms are marked (s) and the layer's (l), and z is from the slab's highest atom under the layer alone. Atoms count as bonded within 1.22 times the sum of their covalent radii plus 0.1 Å, and hollows of different stacking aren't told apart. Wavenumbers are with the slab held still, so by the reduced mass the stretch of a bond to one of its atoms is too low, by up to about half where that atom is much the lighter. The layer is held still too, so the stretch of a heavy atom's bond to one of its light atoms can be several times too low. The layer's copies are spectators, and whatever the equation names is added to them. Every structure has that same count, which stay whole on the slab but are arranged anew, and its energy is taken against the layer alone, as its own search arranged it, which needn't be the lowest way. What is added can squeeze the spectators into the rest of a small cell, which can cost more than on a wide face at this coverage. Only a metal atom that is added, bare or in a complex, may bond to spectators, and not if one of its ligands is their like. Any other bond to one counts as another species, and so as another step. Whether such a layer would form, or last at a process's temperature, isn't tested here. Each reactant and product is at its lowest found, in a cell of its own with the whole layer. But Si2H6* was sought by landing the free molecule, so a lower form may lie behind a barrier. A path may pass through such a form, and the values still count from the given one.", "the_layer_alone_in_rev-vdW-DF2": {"copies_by_their_bonds": {"Cl to 1 Nb and 1 Si": 9, "Cl to 1 Si": 4, "Cl to 2 Nb": 1}, "it_rebuilds_the_face": "It moves atoms of the slab by up to about 1.6 Å."}, "search": "The learned potential PET-MAD began 18 scans and 40 guesses with the bonds half made, tried tops in 112 further arrangements of the spectators, and refined the lowest. DFT tried 2 of its lowest paths, and a lower one may exist. Moves between sites, of the spectators too, are taken to be faster than the step.", "known_errors": ["Against 15 barriers of small molecules on Ru, Rh, Ir and NiAl, derived from measurements (three are those of functionals that match molecular beams, one of them RPBE), the mean absolute error was 0.41 eV (46% of the mean size) in rev-vdW-DF2, 0.50 (55%) in r²SCAN+rVV10, 0.35 (39%) in optB88-vdW and 0.16 (18%) in RPBE. On average rev-vdW-DF2 put the 7 from the gas 0.56 eV (77%) too low, the 5 splittings on the surface 0.29 eV (31%) too low and the 3 recombinations 0.28 eV (22%) too high. In rev-vdW-DF2, 29 differences between them of over 0.2 eV (0.87 on average) were 58% off, and 86% had the right sign. So rev-vdW-DF2 missed our pass mark (0.2 eV and 25%, with differences under 50% off and 85% right in sign). RPBE met it. Trends between faces are barely tested. No measured case had a halogen, a precursor or a large ligand, or was on Mo or a silicide.", "That check is of clean faces. Among spectators only two values were checked, water's binding among O on Ru and CO's barrier to burning among O on Rh (with 0.44 of a layer, against the measured 0.5), and the mean absolute error was 0.18 eV (20% of the mean size) in rev-vdW-DF2, 0.33 (37%) in r²SCAN+rVV10, 0.18 (21%) in optB88-vdW and 0.27 (30%) in RPBE. These are too few for a pass.", "A lower arrangement may exist. A fragment that is no step's reactant has seldom had such a start.", "Of 161 random states and tops on covered faces, a search twice as long from another seed found one lower by over 0.1 eV for 29 (18%), by 1.12 eV at most, and only a higher one for 25. It found one for 1 of the 2 that had none.", "In 14 random cases with no spin in the narrower cells, VASP's r²SCAN+rVV10 gave the saddles' heights over their two ends within 0.008 eV of this program's on average (1.0% of their mean size), and 0.04 eV at worst."], "outcome": "The top is a saddle that was converged on DFT's forces, with a negative curvature along its mode. DFT relaxations from its two sides gave the structures before and after it. Those could stop at 0.05 eV/Å, so either may be a shelf and no true minimum.", "top_above_the_reactants_eV": {"covered": {"rev-vdW-DF2": 2.34, "r²SCAN+rVV10": 2.47, "optB88-vdW": 2.46, "RPBE": 2.93, "range": "0.59 eV, 23% of their mean size (0.13 eV without RPBE)"}, "clean": {"rev-vdW-DF2": 1.29, "r²SCAN+rVV10": 1.38, "optB88-vdW": 1.24, "RPBE": 1.37}}, "top_above_the_products_eV": {"covered": {"r²SCAN+rVV10": 0.99, "optB88-vdW": 0.98, "RPBE": 1.38}, "clean": {"rev-vdW-DF2": 0.64, "r²SCAN+rVV10": 0.72, "optB88-vdW": 0.39, "RPBE": 0.8}}, "reaction_energy_eV": {"covered": {"r²SCAN+rVV10": 1.48, "optB88-vdW": 1.48, "RPBE": 1.55, "signs": "agree"}, "clean": {"rev-vdW-DF2": 0.65, "r²SCAN+rVV10": 0.66, "optB88-vdW": 0.85, "RPBE": 0.57}}, "rise_of_the_top_from_the_clean_face_eV": {"r²SCAN+rVV10": 2.06, "optB88-vdW": 1.8, "RPBE": 2.13, "signs": "agree"}, "rates": {"about": "By transition-state theory, at kT/h over the highest in free energy of the top and the two sides, with no tunnelling, diffusion or count of equivalent paths. Where two fragments meet, a constant is per site, and is to be multiplied by both coverages. The adsorbate's atoms vibrate harmonically on a rigid slab, with imaginary modes and those under 50 cm⁻¹ raised to that, which understates the entropy of what is loosely bound. They leave out the layer's own vibrations and the entropy of its arrangements.", "°C": [200, 300, 400], "forward": {"rev-vdW-DF2_zero_point_change_to_the_top_eV": -0.12, "rev-vdW-DF2_prefactor_over_the_top_at_300_°C_per_s": "4.2e+11", "log10_rate_constant_per_s": {"rev-vdW-DF2": [-12.1, -7.9, -5.0], "r²SCAN+rVV10": [-13.5, -9.1, -6.0], "optB88-vdW": [-13.4, -9.0, -5.9], "RPBE": [-18.4, -13.1, -9.4], "range": [6.3, 5.2, 4.4], "range_without_RPBE": [1.4, 1.2, 1.0]}}, "backward": {"rev-vdW-DF2_zero_point_change_to_the_top_eV": -0.09, "rev-vdW-DF2_prefactor_over_the_top_at_300_°C_per_s": "1.5e+12", "log10_rate_constant_per_s": {"rev-vdW-DF2": [0.0, 2.1, 3.7], "r²SCAN+rVV10": [2.5, 4.2, 5.5], "optB88-vdW": [2.6, 4.3, 5.5], "RPBE": [-1.6, 0.8, 2.5], "range": [4.2, 3.5, 3.0], "range_without_RPBE": [2.6, 2.2, 1.8]}}}, "in_rev-vdW-DF2": {"apart": {"Si2H6*": "it lies clear of the slab", "Cl*": "Cl to 1 Si", "HCl*": "it lies clear of the slab", "SiH3SiH2*": "Si to 2 Nb and 2 Si; H to 1 Nb (×2)"}, "along_the_path": {"before": {"eV_against_the_top_on_the_structures_mesh": -1.33, "parting_Si5–H6_Å": 1.51, "forming_H6–Cl9_Å": 3.08, "bonded": "Cl to 1 Nb"}, "top": {"eV_against_the_top_on_the_structures_mesh": 0.0, "parting_Si5–H6_Å": 1.88, "forming_H6–Cl9_Å": 1.57, "bonded": "Si to 1 Si; Cl to 1 Nb"}, "after": {"eV_against_the_top_on_the_structures_mesh": -0.31, "parting_Si5–H6_Å": 2.84, "forming_H6–Cl9_Å": 1.32, "bonded": "Si to 1 Si; Cl to 1 Nb"}}, "at_the_top": {"bonds_to_the_slab_Å": {"Si5–Si(s)": [2.55], "Cl9–Nb(s)": [2.61]}, "own_bonds_Å": {"Si1–H2": 1.49, "Si1–H3": 1.49, "Si1–H4": 1.49, "Si1–Si5": 2.39, "Si5–H6": 1.88, "Si5–H7": 1.5, "Si5–H8": 1.5, "H6–Cl9": 1.57}, "bader_charge_e": -0.17, "bader_charges_e": {"Si1": 2.02, "H2": -0.63, "H3": -0.63, "H4": -0.64, "Si5": 1.25, "H6": 0.11, "H7": -0.61, "H8": -0.61, "Cl9": -0.44}, "work_function_eV": {"the_layer_alone": 5.21, "with_it": 5.07}, "wavenumbers_cm-1": "915i 43 80 87 107 137 144 180 228 261 339 379 453 468 569 677 743 796 829 879 909 917 2091 2142 2149 2171 2184", "to_the_nearest_spectators_Å": ["Cl9–Cl(l) 3.18", "Cl9–Cl(l) 3.23", "Si5–Cl(l) 3.46"]}}, "notes": ["Si2H6* is bound differently on the clean face (Si to 2 Nb and 1 Si; H to 1 Nb (×2)), so the two faces' values are of unlike states."], "doubts": ["Some of these results are doubtful; see the notes after them."], "notes_on_the_results": {"doubts": ["Si2H6*, with the layer, moves an atom of the slab by about 1.51 Å, so it doesn't simply lie on the face as that was cut.", "In rev-vdW-DF2 1 of 6 starts of Si2H6* didn't stay as they were. The lowest of those became SiH3SiH2* + H*, 0.41 eV above the given state, which may be short-lived.", "On PET-MAD 13 of 112 starts of Si2H6* broke up, so it may split where it reaches the slab, as most of those starts put it in a ready hole in the layer. Its state is only the lowest that stayed whole.", "In rev-vdW-DF2 2 of 4 starts of Si2H6* on the clean face didn't stay as they were. The lowest of those became SiH3SiH2* + H*, 0.05 eV above the given state, which may be short-lived.", "On PET-MAD 15 of 40 starts of Si2H6* on the clean face broke up, so it may split as it lands. Its state is only the lowest that stayed whole.", "Cl*, with the layer, moves an atom of the slab by about 2.04 Å, so it doesn't simply lie on the face as that was cut.", "HCl*, with the layer, moves an atom of the slab by about 1.35 Å, so it doesn't simply lie on the face as that was cut.", "SiH3SiH2*, with the layer, moves an atom of the slab by about 1.6 Å, so it doesn't simply lie on the face as that was cut.", "In rev-vdW-DF2 1 of 6 starts of SiH3SiH2* didn't stay as they were. The lowest of those became SiH2SiH2* + H*, 1.01 eV above the given state, which may be short-lived.", "In rev-vdW-DF2 1 of 6 starts of SiH3SiH2* on the clean face didn't stay as they were. The lowest of those became SiH2SiH2* + H*, 0.20 eV above the given state, which may be short-lived.", "The top, with the layer, moves an atom of the slab by about 2.03 Å, so it doesn't simply lie on the face as that was cut."]}, "run_times": ["a search for a fragment's layers with the learned potential PET-MAD (107 atoms): 3,596 s on 16 vCPUs (AMD EPYC).", "anneals by molecular dynamics, and relaxations with a learned potential, and not DFT (101 atoms): 86 s on one shared H100.", "relaxations with a learned potential, and not DFT (101 atoms): 1 s on one shared H100.", "rev-vdW-DF2 relaxation of a slab in our DFT code, 5 runs (101 atoms): 80 to 106 s each on 16 vCPUs (AMD EPYC).", "rev-vdW-DF2 single point on a slab in our DFT code, with a search for lower electronic states, 4 runs (101 to 110 atoms): 29 to 909 s each on 16 vCPUs (AMD EPYC, Intel Xeon).", "a search for a fragment's poses with the learned potential PET-MAD (95 atoms): 325 s on 16 vCPUs (AMD EPYC).", "a search for a step's saddles with the learned potential PET-MAD, 2 runs (96 to 110 atoms): 2,783 to 4,506 s each on 16 vCPUs (AMD EPYC, Intel Xeon).", "a search for a fragment's poses among spectators with the learned potential PET-MAD (109 atoms): 1,266 s on 16 vCPUs (Intel Xeon).", "rev-vdW-DF2 search for a saddle and its ends in our DFT code, with the learned potential PET-MAD choosing the steps (110 atoms): 2,307 s on 16 vCPUs (Intel Xeon).", "r²SCAN+rVV10 single point on a slab in our DFT code, with a search for lower electronic states, 2 runs (101 to 110 atoms): 157 to 248 s each on 16 vCPUs (AMD EPYC).", "optB88-vdW single point on a slab in our DFT code, with a search for lower electronic states, 2 runs (101 to 110 atoms): 143 to 201 s each on 16 vCPUs (Intel Xeon).", "RPBE single point on a slab in our DFT code, with a search for lower electronic states, 2 runs (101 to 110 atoms): 46 to 133 s each on 16 vCPUs (AMD EPYC, Intel Xeon).", "rev-vdW-DF2 force constants of an adsorbate by finite differences in our DFT code, 2 runs (110 atoms): 413 to 933 s each on 16 vCPUs (AMD EPYC, Intel Xeon)."]}